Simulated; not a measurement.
{"formula": "Zn4SeS3", "space_group": "R3m", "property": "lattice thermal conductivity", "of": {"temperature_K": 300}, "method": {"name": "the phonons' Boltzmann equation with three-phonon, four-phonon and isotope scattering, and wave-like tunnelling between branches, on forces from r²SCAN", "program": "The DFT code, phono3py 4.13 and FourPhonon 1.3, with our own scripts for the force constants", "known_error": "In our test of r²SCAN near 300 K on 44 crystals that are bonded in three dimensions, it lay typically 13% above single crystals' measured values and 50% above polycrystals', and one in ten was off by a factor of 2."}, "notes": ["Se and S are ordered here on sites with like surroundings, over which a real sample may mix them at random. The conductivity is the ordered model's. Scattering by disorder is left out, so the disordered alloy's may be several times lower, above all where it mixes unlike masses.", "The conductivity is a mean over directions, for the perfect lattice as it is at 0 K, whether or not that survives to this temperature.", "The force constants were fitted to the forces in 170 randomly displaced supercells, with Born charges found by perturbation theory with r²SCAN.", "The strongest bonds set the cubic forces' share, which says little of a loosely held atom.", "The carriers' medians are weighted by the heat that each mode carries, and that of the free path needn't be the product of the other two. These medians follow whichever modes still carry the heat, so more scattering can raise them.", "Branches are counted from the lowest at each wavevector.", "The phonons' mesh has 1,521 wavevectors, and a listed mode's share of the heat is that of all its equivalent wavevectors together. The modes nearest Γ also stand for the longer waves that the mesh misses, so their shares, and those of the lowest frequencies, depend on the mesh.", "Tunnelling between branches is in the conductivity, and is left out of the shares of the heat and of the medians. Tunnelling isn't calculated again for any figure in grains, with one isotope or without four-phonon scattering.", "The grains' walls are taken to scatter every phonon.", "Wavevectors q are in the reciprocal axes of the conventional cell.", "The remaining notes are on the crystal's structure and ground state.", "The gap in r²SCAN is typically 20 to 30% too narrow, by our tests."], "values": {"conductivity_W_per_m_K": 19, "conductivity_by_axis_W_per_m_K": {"a": 19, "b": 19, "c": 17}, "isotopically_pure_conductivity_W_per_m_K": 20, "conductivity_in_100_nm_grains_W_per_m_K": 6.9, "lattice_thermal_diffusivity_mm2_per_s": 10, "isochoric_heat_capacity_MJ_per_m3_K": 1.86, "heat_carriers": {"median_free_path_nm": 250, "median_speed_km_per_s": 2.6, "median_lifetime_ps": 89, "percent_of_heat_capacity_that_carries_half_the_heat": 0.68}, "frequency_below_which_heat_is_carried_cm-1": {"50%": 43, "90%": 96}, "percent_of_heat_by_frequency_cm-1": {"0 to 20": 9, "20 to 40": 28, "40 to 60": 35, "60 to 80": 13, "80 to 100": 7, "100 to 120": 3, "120 to 140": 3, "over 140": 3}, "percent_of_heat_by_branch": {"1": 29, "2": 25, "3": 18, "4": 6, "5": 4, "6": 2, "7 to 24": 15}, "modes_that_carry_the_most_heat": [{"branch": 3, "at": "q = (0, 1/13, 1/3)", "equivalent_wavevectors": 6, "frequency_cm-1": 41, "speed_km_per_s": 4.9, "lifetime_ps": 160, "percent_of_heat": 4.1}, {"branch": 3, "at": "q = (1/13, 0, 0)", "equivalent_wavevectors": 6, "frequency_cm-1": 42, "speed_km_per_s": 5.3, "lifetime_ps": 110, "percent_of_heat": 3.7}, {"branch": 1, "at": "q = (1/13, 0, 0)", "equivalent_wavevectors": 6, "frequency_cm-1": 19, "speed_km_per_s": 2.6, "lifetime_ps": 400, "percent_of_heat": 3.3}, {"branch": 1, "at": "q = (1/13, 0, 1/3)", "equivalent_wavevectors": 6, "frequency_cm-1": 20, "speed_km_per_s": 2.6, "lifetime_ps": 360, "percent_of_heat": 2.5}, {"branch": 2, "at": "q = (0, 1/13, 1/3)", "equivalent_wavevectors": 6, "frequency_cm-1": 25, "speed_km_per_s": 2.9, "lifetime_ps": 270, "percent_of_heat": 2.5}, {"branch": 2, "at": "q = (1/13, 0, 0)", "equivalent_wavevectors": 6, "frequency_cm-1": 22, "speed_km_per_s": 2.8, "lifetime_ps": 250, "percent_of_heat": 2.5}, {"branch": 2, "at": "q = (1/13, 0, 1/3)", "equivalent_wavevectors": 6, "frequency_cm-1": 21, "speed_km_per_s": 2.5, "lifetime_ps": 340, "percent_of_heat": 2.3}, {"branch": 1, "at": "q = (0, 1/13, 1/3)", "equivalent_wavevectors": 6, "frequency_cm-1": 23, "speed_km_per_s": 2.9, "lifetime_ps": 260, "percent_of_heat": 2.3}], "heat_capacity_weighted_anharmonic_linewidth_percent_of_frequency": 1.7, "cubic_forces_at_classical_thermal_displacements_percent_of_harmonic": 21, "four_phonon_percent_of_heat_carrying_phonons_scattering": 15, "tunnelling_percent_of_conductivity": 2}, "structure": {"cell": {"a": 3.859, "c": 37.837}, "sites": [["Zn", "3a", 0, 0, 0], ["Zn", "3a", 0, 0, 0.2445], ["Zn", "3a", 0, 0, 0.4963], ["Zn", "3a", 0, 0, 0.748], ["Se", "3a", 0, 0, 0.3092], ["S", "3a", 0, 0, 0.0615], ["S", "3a", 0, 0, 0.558], ["S", "3a", 0, 0, 0.8097]], "relaxed_in": "r²SCAN", "starting_structure": "a calculated one from the Alexandria database"}, "ground_state": {"method": "r²SCAN", "program": "dft", "energy_above_hull_meV_per_atom": 10, "magnetic_order": "none"}, "notes_on_the_results": {"notes": ["The conductivity would be 18% higher without four-phonon scattering, and 1% lower in the relaxation-time approximation.", "Our own correction for the longest sound waves, which phono3py's mesh samples poorly, gives 11% of the conductivity.", "A separate calculation of its harmonic spectrum, by frozen waves, found no imaginary mode at its own wavevectors."]}, "run_times": {"this_property": ["Drawing of randomly displaced supercells: 1 s on 4 vCPUs (AMD EPYC).", "r²SCAN single point, 132 runs: from 7 s (24 atoms, 32 k-points) to 23 s (32 atoms, 20 k-points) on 16 vCPUs, summing to 24 min.", "r²SCAN single point, 42 runs (24 atoms): from 18 s to 29 s (both of those: 20 k-points) on 4 vCPUs, summing to 15 min.", "r²SCAN DFPT permittivity and Born charges with their ground state (8 atoms, 98 k-points, 392-point k-mesh for the density and further k-points of its own for the field's response): 23 s on 16 vCPUs (AMD EPYC).", "phono3py and FourPhonon, phonon Boltzmann transport with three-phonon scattering and randomly sampled four-phonon processes, after a fit of force constants to given forces (8 atoms, 1,521 three-phonon q-points): 2.2 min on 16 vCPUs (Intel Xeon).", "Together these used 8.2 vCPU-hours."]}}